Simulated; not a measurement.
{"formula": "TiSnSe2", "space_group": "P6_3/mmc", "property": "orbital make-up of the electronic states", "method": {"name": "r²SCAN, with Löwdin's projections of the states", "program": "our DFT code", "known_error": "In our tests on 61 crystals, our DFT code and VASP agreed within 0.05 eV on a centre and 1 point on a share nine times in ten, but another choice of orbitals often changes a share by 10 to 60% of itself, and typically moves a centre by 0.1 eV, or by 0.3 for an early metal's d and 0.7 for a metal's p."}, "notes": ["Our DFT code projects the states on free atoms' orbitals, made orthogonal by Löwdin's method, and our own script averages over energy, so counts and shares are approximate.", "A shell's centre is the mean energy of the middle 80% of its filled states, over all its element's atoms, and its marks are the means around their 10% and 90% points. Its count includes its share of the bonds, so a formally empty shell has one too.", "Energies are from the Fermi level, and states are counted down to −17 eV. A shell may have gaps between its marks, so its centre is a mean and needn't be a level. Weight in a distant band can pull a mark far out, and the centre too.", "Densities of states are of both spins, and are converged to about 5%, except beside narrow peaks and in dips. Those at the Fermi level are averaged over about 0.1 eV, so beside a steep edge they take in its tail.", "The rest of the states lies in shells that aren't named, such as most elements' outer s, or in no orbital, as between the atoms. Most metals' empty p shells aren't projected on, so their neighbours' counts and shares take in part of that weight.", "These states are calculated without spin–orbit coupling, which would split Se 4p and Sn 5p.", "The remaining notes are on the crystal's structure and ground state.", "Without a U, r²SCAN can turn an insulating sulfide or selenide with moments into a metal, as r²SCAN did GaV₄S₈ in our tests, though most such metals had no gap in HSE06 either.", "r²SCAN can give a metal moments that are too large, or that the real one lacks, and can choose the wrong order."], "caution": "The crystal's structure or ground state is in some doubt; see the notes after the results.", "values": {"filled_shells": {"Ti 3d": {"electrons_per_atom": 2.8, "centre_eV": -2.36, "lower_mark_eV": -6.7, "upper_mark_eV": -0.2}, "Sn 5s": {"electrons_per_atom": 1.8, "centre_eV": -6.52, "lower_mark_eV": -8.8, "upper_mark_eV": -1.8}, "Sn 5p": {"electrons_per_atom": 2.1, "centre_eV": null, "lower_mark_eV": null, "upper_mark_eV": -0.6}, "Se 4p": {"electrons_per_atom": 4.5, "centre_eV": -3.32, "lower_mark_eV": -5.4, "upper_mark_eV": -1.6}}, "states_at_the_fermi_level_per_eV_per_atom": 0.4, "mean_states_per_eV_per_atom_in_ranges_from_the_fermi_level": {"−1.5 to 0 eV": 0.37, "−0.3 to 0 eV": 0.48, "0 to 0.3 eV": 0.29, "0 to 1.5 eV": 0.45}, "shares_at_the_fermi_level_percent": {"Ti 3d": 60, "Sn 5p": 21, "Se 4p": 10, "Sn 5s": 5, "the rest": 4}, "states_at_the_fermi_level_per_eV_per_atom_of_its_element": {"Ti 3d": 0.96, "Sn 5s": 0.085, "Sn 5p": 0.33, "Se 4p": 0.076}}, "structure": {"cell": {"a": 3.501, "c": 18.027}, "sites": [["Ti", "2c", "1/3", "2/3", 0.25], ["Sn", "2a", 0, 0, 0], ["Se", "4e", 0, 0, 0.1623]], "relaxed_in": "r²SCAN", "starting_structure": "a calculated one from the Alexandria database"}, "ground_state": {"method": "r²SCAN", "program": "our DFT code", "energy_above_hull_meV_per_atom": 85, "magnetic_order": "ferromagnetic", "kind_of_order_is_decided_in_this_method": false}, "notes_on_the_results": {"notes": ["Part of Sn 5p lies far down, among the s bands, which pull its lower mark down to −8.6 eV, and can pull its centre too, which comes out at −2.99 eV, so neither is given as a value.", "Within 1.5 eV of the Fermi level the density of states, per eV and atom and averaged over about 0.1 eV, is highest (0.85) at the upper end of that range. Within 1.5 eV of the Fermi level it is lowest (0.19) at −0.70 eV.", "The remaining notes are on the crystal's structure and ground state.", "The magnetic order is undecided, since the lowest states are too close to rank with confidence."]}, "run_times": {"this_property": ["Our DFT code, r²SCAN single point with density of states (8 atoms, 432 k-points, 1,936-point k-mesh for the density of states, spin-polarised): 31 s on 16 vCPUs (Intel Xeon)."]}}